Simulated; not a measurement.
{"subject": "Segregation of F as an interstitial to the Σ3 (112)[1-10] symmetric tilt boundary of RuAl (CsCl type)", "series": ["Guests as interstitials at the Σ3 (112)[1-10] symmetric tilt boundary of RuAl (CsCl type), in which the guest changes", "F as an interstitial at the grain boundaries of RuAl (CsCl type), in which the boundary changes"], "method": "Plane-wave PAW r²SCAN, at a cutoff of 570 eV, with no spin–orbit coupling, zero-point energy or entropy. The periodic cell has 176 sites and one guest for every 0.87 nm² of the boundary, 9.9 Å from its images. Its size is fixed, and its second boundary, whose atoms are held, is 13.5 Å away. The learned potential PET-MAD proposed forms at the boundary from 63 starts. r²SCAN relaxed 6 of those forms, mostly the likeliest to be lowest. The perfect crystal, in a cell of 128 sites, was searched likewise. Throughout, the perfect crystal included, the guest is an added atom. It may prefer another sort of site, which isn't compared here. A guest beside a vacancy wasn't tried, and a large one may lie lower there. Relaxations ran to 0.015 eV/Å, looser than the program's default, on 4 k-points with a Gaussian smearing of 0.25 eV. Each energy is a single point on 24 k-points, at a smearing of 0.15 eV, with a search for lower electronic states, extrapolated to no smearing. In those the program solves a few k-points and interpolates to the rest, which isn't its default, and the search's trials take a coarser mesh. The other cells' meshes are about as dense. The other methods are such single points on r²SCAN's lowest structures, scaled to their own volume of RuAl: PBEsol (510 eV, lengths × 0.9975) and RPBE (510 eV, lengths × 1.0131). Neighbours are an element's atoms up to 1.25 times as far as its nearest. A segregation energy is a form's energy less that of the guest's lowest form in the perfect crystal, so a negative one means that the boundary binds it. Whether the guest would dissolve or precipitate isn't tested.", "known_errors": "In our tests on 6 cases in conducting compounds, twice the area moved the lowest segregation energy by 0.03 eV on average (3% of the mean size, and at most 0.05 eV), and the change in the work of separation by 0.02 eV on average (2% of the mean size, and at most 0.03 eV). Harder searches on other potentials found a form over 0.05 eV lower, in the bulk or at the boundary, in 1 of 20 random cases, and on the faces in 1 of 20. The wider cells were of NiAl, RuAl and TiN, the searches were in those, ZrN and TaN, and neither had a silicide or an antisite. An added guest in a conducting compound has many forms. ", "lab_check": "Too few measurements could be compared to pass or fail our segregation energies in conducting compounds. Against the only one, a loosely measured free energy in NiAl, r²SCAN bound the guest too strongly, by 438% of the measured size.", "clean_boundary": {"method": "r²SCAN", "crystal": "CsCl type", "sigma": 3, "disorientation_deg": 60.0, "energy_J_m2": 0.633, "excess_volume_A": 0.14, "work_of_separation_J_m2": 4.86, "roomiest_hole_radius_A": 1.87, "roomiest_hole_radius_in_the_bulk_A": 1.67, "repeat_in_coincidence_cells": 1, "found_by": "A search of 1,492 trials on interatomic potentials, ranked by the learned PET-MAD, varied the grains' slide, the boundary's number of atoms and its repeat, at the crystal's composition. r²SCAN relaxed the lowest candidates, and this is the lowest of those that ended soundly, or the simplest that ties with it."}, "doubts": ["Some of these results are doubtful; see the notes after them."], "in_the_perfect_crystal": [{"form": "interstitial", "r²SCAN": {"nearest_site_of_the_clean_cell_A": 1.64, "guest_to_neighbours_A": {"Al": [1.89, 1.89], "Ru": [2.11, 2.12]}, "guest_Voronoi_volume_A3": 10.1, "largest_move_of_the_host_A": 0.47, "guest_Bader_charge_e": -0.96}}], "at_the_boundary": [{"form": "interstitial, on the plane", "such_places_per_nm2": 4.59, "r²SCAN": {"nearest_site_of_the_clean_cell_A": 1.41, "guest_to_neighbours_A": {"Al": [1.76, 1.76], "Ru": [2.31, 2.33, 2.61, 2.62]}, "guest_Voronoi_volume_A3": 10.3, "largest_move_of_the_host_A": 0.36, "guest_Bader_charge_e": -0.99, "segregation_energy_eV": -1.4}}, {"form": "interstitial, 1.3 Å from the plane", "such_places_per_nm2": 18.35, "r²SCAN": {"nearest_site_of_the_clean_cell_A": 1.65, "guest_to_neighbours_A": {"Al": [1.86, 1.87], "Ru": [2.07, 2.14]}, "guest_Voronoi_volume_A3": 10.3, "largest_move_of_the_host_A": 0.42, "guest_Bader_charge_e": -0.95, "segregation_energy_eV": -0.24}}, {"form": "interstitial, 1.2 Å from the plane", "such_places_per_nm2": 18.35, "r²SCAN": {"nearest_site_of_the_clean_cell_A": 1.58, "guest_to_neighbours_A": {"Al": [1.85, 1.94], "Ru": [2.09, 2.21, 2.36]}, "guest_Voronoi_volume_A3": 10.1, "largest_move_of_the_host_A": 0.5, "guest_Bader_charge_e": -0.94, "segregation_energy_eV": -0.23}}, {"form": "interstitial, 2.6 Å from the plane", "such_places_per_nm2": 18.35, "r²SCAN": {"nearest_site_of_the_clean_cell_A": 1.59, "guest_to_neighbours_A": {"Al": [1.86, 1.88], "Ru": [2.06, 2.29, 2.3]}, "guest_Voronoi_volume_A3": 10.0, "largest_move_of_the_host_A": 0.49, "guest_Bader_charge_e": -0.95, "segregation_energy_eV": -0.15}}], "lowest_form": {"segregation_energy_eV": {"r²SCAN": -1.4, "PBEsol": -1.31, "RPBE": -1.28}, "agreement": "The methods agree on the sign. In r²SCAN, PBEsol and RPBE the boundary binds the guest. They span 0.12 eV, or 9% of the largest."}, "cohesion": {"method": "The cell is parted at the weakest cut that was found for the clean boundary (others may be as weak) by 13 Å of vacuum, with a dipole correction, and relaxed. The change in the work of separation is the guest's energy on the faces less that in its lowest form at the boundary (Rice and Wang's measure), so a positive one strengthens it and a negative one embrittles it. This is ideal brittle parting, with no plasticity, and it matters only as far as the guest gathers there. r²SCAN relaxed 2 of the potential's forms on the faces.", "lab_check": "Too few measurements could be compared to pass or fail our changes to cohesion in conducting compounds. r²SCAN had the right sign for 0 of 2 guests that mechanical tests find to strengthen NiAl's boundaries, or for 2 of 2 with the guest left where the cut finds it. No other compound was checked.", "doubts": ["Some of these results are doubtful; see the notes after them."], "with_the_guest_in_its_lowest_form_on_or_just_under_either_face": {"form": "added, 1.4 Å beyond the outermost plane of a face that ends in Al and Ru", "r²SCAN": {"guest_to_neighbours_A": {"Al": [1.74], "Ru": [2.24]}, "largest_move_of_the_host_A": 0.15, "guest_Bader_charge_e": -0.87, "change_in_work_function_eV": 0.19, "segregation_energy_eV": -5.22}, "change_in_work_of_separation_eV_per_guest": {"r²SCAN": -3.82, "PBEsol": -3.9, "RPBE": -3.89}, "at_this_coverage": {"r²SCAN": {"J_m2": -0.7, "percent_of_the_clean_work": -14.4}}, "agreement": "The methods agree on the sign. In r²SCAN, PBEsol and RPBE it lowers the work of separation of the boundary. They span 0.08 eV, or 2% of the largest."}, "with_the_guest_left_where_that_cut_finds_it": "the same form", "notes_on_the_results": {"doubts": ["In r²SCAN, on the faces, the cell without the guest is magnetic, which may be an artefact."]}}, "structure": {"about": "The lowest form at the boundary, relaxed in r²SCAN, in Å, from the guest outwards. The boundary is normal to z.", "cell": [[8.437, 5.167, 0.0], [-8.437, 5.167, 0.0], [0.0, 0.0, 27.069]], "atoms": "F 0.00 0.00 0.00; Al 0.01 0.54 1.68; Al 0.01 0.54 -1.68; Ru -2.23 -0.61 0.00; Ru 2.25 -0.61 0.00; Ru 0.01 -2.27 1.28; Ru 0.01 -2.28 -1.29; Al -2.15 2.03 0.00; Al 2.16 2.03 0.00; Ru 0.01 3.00 -1.26; Ru 0.01 3.01 1.26; Ru -2.15 1.27 2.48; Ru -2.15 1.27 -2.48; Ru 2.17 1.27 -2.48; Ru 2.17 1.28 2.48; Al -2.09 -1.32 2.54; Al -2.09 -1.32 -2.54; Al 2.11 -1.32 2.54; Al 2.11 -1.32 -2.54; Ru 0.01 -0.53 3.80; Al -2.12 -3.20 0.00; Ru 0.01 -0.53 -3.80; Al 2.13 -3.20 0.00; Al 0.01 2.11 -3.80; Al 0.01 2.11 3.80; Al -4.24 0.38 1.37; Al -4.24 0.38 -1.37; Al 4.26 0.38 1.37; Al 4.26 0.38 -1.37; Al 0.01 -3.10 3.78; Al 0.01 -3.11 -3.78; Ru -4.20 -2.18 1.27; Ru -4.20 -2.18 -1.27; Ru 4.22 -2.18 1.27; Ru 4.22 -2.18 -1.27; Al 0.01 -4.80 1.37; Al 0.01 -4.80 -1.37; Al -2.10 3.85 -2.53; Al -2.10 3.85 2.53; Al 2.12 3.85 -2.53; Al 2.12 3.85 2.53; Al -2.11 0.38 4.94; Al -2.11 0.38 -4.95; Al 2.13 0.38 4.94; Al 2.13 0.38 -4.95; Ru -4.21 -0.49 3.75; Ru -4.21 -0.50 -3.75; Ru 4.23 -0.49 3.75; Ru 4.23 -0.50 -3.75; Ru -2.09 -2.21 4.95; Ru -2.09 -2.21 -4.96; Ru 2.12 -2.21 4.95; Ru 2.12 -2.21 -4.96; Ru 0.01 4.67 -3.76; Ru 0.01 4.67 3.75; Al -4.23 2.09 3.77; Al -4.23 2.08 -3.77; Al 4.26 2.08 -3.77; Al 4.26 2.09 3.77; Ru -2.11 2.96 4.94; Ru -2.11 2.95 -4.95; Ru 2.13 2.96 4.94; Ru 2.13 2.96 -4.95; Ru 0.01 1.20 6.19; Ru 0.01 1.20 -6.19; Ru -6.32 -0.57 0.00; Al 0.01 -1.38 6.21; Ru 6.34 -0.57 0.00; Al 0.01 -1.39 -6.22; Ru -6.32 1.27 2.47; Ru -6.32 1.27 -2.47; Ru 6.35 1.27 2.47; Ru 6.35 1.27 -2.47; Al 0.01 3.79 6.18; Al 0.01 3.79 -6.18; Ru 0.01 -3.96 6.19; Ru 0.01 -3.96 -6.19; Ru -4.21 1.21 6.18; Ru -4.21 1.21 -6.19; Ru 4.23 1.21 6.18; Ru 4.23 1.21 -6.19; Al -4.21 -1.37 6.18; Al -4.21 -1.37 -6.18; Al 4.23 -1.37 6.18; Al 4.23 -1.37 -6.19; Ru -2.10 -0.48 7.38; Ru -2.10 -0.49 -7.38; Ru 2.12 -0.48 7.38; Ru 2.12 -0.49 -7.38; Al -2.10 2.10 7.37; Al -2.10 2.10 -7.38; Al 2.12 2.10 7.37; Al 2.12 2.10 -7.38; Al -6.32 0.38 -4.94; Al -6.32 0.38 4.93; Al 6.34 0.38 4.93; Al 6.34 0.38 -4.94; Al -2.10 -3.07 7.38; Al -2.10 -3.07 -7.38; Al 2.12 -3.07 7.38; Al 2.12 -3.07 -7.38; Al 0.01 0.34 8.63; Al 0.01 0.34 -8.63; Ru 0.01 -2.23 8.62; Ru 0.01 -2.23 -8.62; Ru 0.01 2.94 8.61; Ru 0.01 2.94 -8.62; Al -4.21 0.35 8.62; Al -4.21 0.35 -8.62; Al 4.23 0.35 8.62; Al 4.23 0.35 -8.62; Ru -6.32 -0.48 7.38; Ru -6.32 -0.49 -7.38; Ru 6.34 -0.49 7.38; Ru 6.34 -0.49 -7.38; Ru -4.21 -2.23 8.61; Ru -4.21 -2.23 -8.61; Ru 4.23 -2.23 8.61; Ru 4.23 -2.23 -8.61; Al 0.01 -4.82 8.63; Al 0.01 -4.82 -8.63; Ru -2.10 1.23 9.80; Ru -2.10 1.23 -9.80; Ru 2.12 1.23 9.80; Ru 2.12 1.23 -9.80; Al -2.10 -1.35 9.80; Al -2.10 -1.35 -9.80; Al 2.12 -1.35 9.80; Al 2.12 -1.35 -9.80; Al -2.10 3.82 9.80; Al -2.10 3.82 -9.80; Al 2.12 3.82 9.80; Al 2.12 3.82 -9.80; Ru 0.01 -0.55 -11.08; Ru 0.01 -0.55 11.08; Al 0.01 2.04 11.02; Al 0.01 2.04 -11.02; Al 0.01 -3.13 11.03; Al 0.01 -3.13 -11.03; Ru -6.32 1.23 9.81; Ru -6.32 1.23 -9.81; Ru 6.34 1.23 -9.80; Ru 6.34 1.23 9.80; Ru -4.21 -0.55 -11.08; Ru -4.21 -0.55 11.08; Ru 4.23 -0.55 11.08; Ru 4.23 -0.55 -11.08; Al -4.21 2.04 11.02; Al -4.21 2.04 -11.02; Al 4.23 2.04 11.02; Al 4.23 2.04 -11.02; Ru 0.01 4.62 -11.08; Ru 0.01 4.62 11.08; Al -2.10 0.35 12.17; Al -2.10 0.35 -12.17; Al 2.12 0.35 12.17; Al 2.12 0.35 -12.17; Ru -2.10 -2.26 12.28; Ru -2.10 -2.26 -12.28; Ru 2.12 -2.26 12.28; Ru 2.12 -2.26 -12.28; Ru -2.10 2.91 12.28; Ru -2.10 2.91 -12.28; Ru 2.12 2.91 12.28; Ru 2.12 2.91 -12.28; Al 0.01 -1.27 13.53; Ru 0.01 1.29 13.53; Al -6.32 0.35 12.17; Al -6.32 0.35 -12.17; Al 6.34 0.35 12.17; Al 6.34 0.35 -12.17; Ru 0.01 -3.88 13.53; Al 0.01 3.89 13.53; Al -4.21 -1.27 13.53; Ru -4.21 1.29 13.53; Al 4.23 -1.27 13.53; Ru 4.23 1.29 13.53"}, "notes_on_the_results": {"doubts": ["In r²SCAN, at the boundary, the cell without the guest is magnetic, which may be an artefact."]}, "run_times": ["relaxations with the learned potential PET-MAD, which propose the guest's sites, 3 runs (128 to 176 atoms): 161 to 467 s each on 16 vCPUs (AMD EPYC).", "r²SCAN relaxation, 9 runs (128 to 129 atoms): 159 to 689 s each on 8 vCPUs (AMD EPYC).", "r²SCAN single point, with a search for lower electronic states, in the DFT code, 2 runs (128 to 177 atoms): 35 to 86 s each on one H100.", "r²SCAN single point, with a search for lower electronic states, in the DFT code, 8 runs (129 to 177 atoms): 74 to 166 s each on one H200.", "PBEsol stresses of the perfect crystal, for its lattice, in the DFT code (2 atoms): 5 s on 16 vCPUs (AMD EPYC).", "PBEsol single point, with a search for lower electronic states, in the DFT code, 6 runs (128 to 177 atoms): 20 to 36 s each on one H200.", "RPBE stresses of the perfect crystal, for its lattice, in the DFT code (2 atoms): 5 s on 16 vCPUs (AMD EPYC).", "RPBE single point, with a search for lower electronic states, in the DFT code, 4 runs (128 to 176 atoms): 22 to 38 s each on one H100.", "r²SCAN relaxation, 7 runs (176 to 177 atoms): 11 to 43 s each on one H200.", "r²SCAN relaxation, 7 runs (176 to 177 atoms): 15 to 43 s each on one H100.", "RPBE single point, with a search for lower electronic states, in the DFT code, 2 runs (177 atoms): 29 to 51 s each on one H200."]}